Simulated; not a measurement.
{"series": "GaN with n La on cation sites, in a cell of 48 formula units, as a film at -2% strain", "what_changes": "the number n", "about": "These values are gathered from the members' own records, and the series may have further members that aren't given here. A pair of members is compared in the methods that have both. The methods disagree on it if two put it in opposite orders, each by more than any stated margin, and it's otherwise too close to tell if one is within that margin. Signs are counted likewise. A percentage is null where the mean size is within the margin. Agreement between methods doesn't show that they're right.", "quantities": [{"quantity": "the wurtzite phase's gap, in eV", "methods_and_checks": ["DFT, from structures that the learned potential PET-MAD proposed. Each semilocal functional has its own relaxations, and any other method is a single point on those of r²SCAN+rVV10. A film is a bulk cell, strained from its own composition's stress-free wurtzite phase. The gap counts a defect's level. The nearest checks against measurements follow. The HSE06 gap, against AlScN, AlBN, AlYN and ZnMgO films: 12% off on 13 values (mark 10%); the changes are 39% off; 7 of 8 go the right way. This missed our marks."], "members": [{"member": "n = 0 (Ga48N48)", "r²SCAN+rVV10": 2.44, "r²SCAN": 2.43, "PBEsol": 1.95, "LDA": 2.18, "HSE06": 3.35, "G₀W₀@r²SCAN": 3.72}, {"member": "n = 4 (Ga44La4N48)", "r²SCAN+rVV10": 1.95, "r²SCAN": 1.95, "PBEsol": 1.49, "LDA": 1.67, "HSE06": 2.87}, {"member": "n = 8 (Ga40La8N48)", "r²SCAN+rVV10": 1.66, "r²SCAN": 1.67, "PBEsol": 1.23, "LDA": 1.37, "HSE06": 2.54}, {"member": "n = 16 (Ga32La16N48)", "r²SCAN+rVV10": 1.56, "r²SCAN": 1.57, "PBEsol": 1.17, "LDA": 1.27, "HSE06": 2.35}], "agreement": {"margin": 0.03, "all methods": {"on_each_member's_sign": {"agree": 4, "disagree": 0}, "on_each_pair's_order": {"agree": 6, "disagree": 0}}, "r²SCAN against r²SCAN+rVV10": {"on_each_member's_sign": {"agree": 4, "disagree": 0}, "on_each_pair's_order": {"agree": 6, "disagree": 0}, "mean_difference": 0.0025, "mean_absolute_difference_as_percent_of_the_mean_size": 0.4, "mean_absolute_difference_in_changes_between_members_as_percent_of_their_mean_size": 2.4}, "PBEsol against r²SCAN+rVV10": {"on_each_member's_sign": {"agree": 4, "disagree": 0}, "on_each_pair's_order": {"agree": 6, "disagree": 0}, "mean_difference": -0.443, "mean_absolute_difference_as_percent_of_the_mean_size": 23.3, "mean_absolute_difference_in_changes_between_members_as_percent_of_their_mean_size": 11.3}, "LDA against r²SCAN+rVV10": {"on_each_member's_sign": {"agree": 4, "disagree": 0}, "on_each_pair's_order": {"agree": 6, "disagree": 0}, "mean_difference": -0.28, "mean_absolute_difference_as_percent_of_the_mean_size": 14.7, "mean_absolute_difference_in_changes_between_members_as_percent_of_their_mean_size": 3.4}, "HSE06 against r²SCAN+rVV10": {"on_each_member's_sign": {"agree": 4, "disagree": 0}, "on_each_pair's_order": {"agree": 6, "disagree": 0}, "mean_difference": 0.875, "mean_absolute_difference_as_percent_of_the_mean_size": 46.0, "mean_absolute_difference_in_changes_between_members_as_percent_of_their_mean_size": 14.3}}}, {"quantity": "the barrier to uniform reversal by the layered hexagonal structure, in meV per formula unit", "methods_and_checks": ["DFT, from structures that the learned potential PET-MAD proposed. Each semilocal functional has its own relaxations, and any other method is a single point on those of r²SCAN+rVV10. A film is a bulk cell, strained from its own composition's stress-free wurtzite phase. A barrier is its top over the starting state, so it leaves out the larger climb from any lower structure on the way. Barriers have no measured values. The nearest checks against measurements follow, for r²SCAN+rVV10. The steepest slope of a uniform reversal's energy against its polarisation, in stress-free cells, against alloy films' coercive fields: 4.0 times as large on 9 values (mark 50%). This missed our marks. In clamped AlScN it's 6 times. Films switch by nuclei and moving walls. That slope's relative changes, against those of coercive fields: the changes are 39% off; 12 of 14 go the right way. This met our marks."], "members": [{"member": "n = 0 (Ga48N48)", "r²SCAN+rVV10": 705.4, "r²SCAN": 683.9, "PBEsol": 672.4, "LDA": 710.8, "HSE06": 693.9, "RPA@r²SCAN": 721.7}, {"member": "n = 4 (Ga44La4N48)", "r²SCAN+rVV10": 552.6, "r²SCAN": 526.8, "PBEsol": 522.4, "LDA": 553.0, "HSE06": 533.6}, {"member": "n = 8 (Ga40La8N48)", "r²SCAN+rVV10": 472.4, "r²SCAN": 446.9, "PBEsol": 448.0, "LDA": 473.8, "HSE06": 457.2}, {"member": "n = 16 (Ga32La16N48)", "note": "No value, as the reversed state had 1 of its 24 columns turn back."}], "agreement": {"margin": 2.0, "all methods": {"on_each_member's_sign": {"agree": 3, "disagree": 0}, "on_each_pair's_order": {"agree": 3, "disagree": 0}}, "r²SCAN against r²SCAN+rVV10": {"on_each_member's_sign": {"agree": 3, "disagree": 0}, "on_each_pair's_order": {"agree": 3, "disagree": 0}, "mean_difference": -24.3, "mean_absolute_difference_as_percent_of_the_mean_size": 4.2, "mean_absolute_difference_in_changes_between_members_as_percent_of_their_mean_size": 1.8}, "PBEsol against r²SCAN+rVV10": {"on_each_member's_sign": {"agree": 3, "disagree": 0}, "on_each_pair's_order": {"agree": 3, "disagree": 0}, "mean_difference": -29.2, "mean_absolute_difference_as_percent_of_the_mean_size": 5.1, "mean_absolute_difference_in_changes_between_members_as_percent_of_their_mean_size": 3.7}, "LDA against r²SCAN+rVV10": {"on_each_member's_sign": {"agree": 3, "disagree": 0}, "on_each_pair's_order": {"agree": 3, "disagree": 0}, "mean_difference": 2.4, "mean_absolute_difference_as_percent_of_the_mean_size": 0.4, "mean_absolute_difference_in_changes_between_members_as_percent_of_their_mean_size": 2.1}, "HSE06 against r²SCAN+rVV10": {"on_each_member's_sign": {"agree": 3, "disagree": 0}, "on_each_pair's_order": {"agree": 3, "disagree": 0}, "mean_difference": -15.2, "mean_absolute_difference_as_percent_of_the_mean_size": 2.6, "mean_absolute_difference_in_changes_between_members_as_percent_of_their_mean_size": 3.2}}}, {"quantity": "the barrier on the lowest free path found, in meV per formula unit", "methods_and_checks": ["DFT, from structures that the learned potential PET-MAD proposed. Each semilocal functional has its own relaxations, and any other method is a single point on those of r²SCAN+rVV10. A film is a bulk cell, strained from its own composition's stress-free wurtzite phase. A barrier is its top over the starting state, so it leaves out the larger climb from any lower structure on the way. On a free path the rows of atoms needn't reverse in step, so its barrier depends on the cell's size. The main method is r²SCAN+rVV10. The other methods have only the saddle that is highest in the main one. Barriers have no measured values. The nearest checks against measurements follow, for r²SCAN+rVV10. The steepest slope of a uniform reversal's energy against its polarisation, in stress-free cells, against alloy films' coercive fields: 4.0 times as large on 9 values (mark 50%). This missed our marks. In clamped AlScN it's 6 times. Films switch by nuclei and moving walls. That slope's relative changes, against those of coercive fields: the changes are 39% off; 12 of 14 go the right way. This met our marks."], "members": [{"member": "n = 0 (Ga48N48)", "r²SCAN+rVV10": 141.5, "r²SCAN": 133.8, "PBEsol": 132.8, "LDA": 142.3, "HSE06": 131.4}, {"member": "n = 4 (Ga44La4N48)", "r²SCAN+rVV10": 93.7, "r²SCAN": 87.2, "PBEsol": 87.4, "LDA": 94.0, "HSE06": 84.8}, {"member": "n = 8 (Ga40La8N48)", "r²SCAN+rVV10": 71.7, "r²SCAN": 67.8, "PBEsol": 66.6, "LDA": 70.9, "HSE06": 67.2}, {"member": "n = 16 (Ga32La16N48)", "note": "No value, for a reason that its own record gives."}], "agreement": {"margin": 2.0, "all methods": {"on_each_member's_sign": {"agree": 3, "disagree": 0}, "on_each_pair's_order": {"agree": 3, "disagree": 0}}, "r²SCAN against r²SCAN+rVV10": {"on_each_member's_sign": {"agree": 3, "disagree": 0}, "on_each_pair's_order": {"agree": 3, "disagree": 0}, "mean_difference": -6.03, "mean_absolute_difference_as_percent_of_the_mean_size": 5.9, "mean_absolute_difference_in_changes_between_members_as_percent_of_their_mean_size": 5.4}, "PBEsol against r²SCAN+rVV10": {"on_each_member's_sign": {"agree": 3, "disagree": 0}, "on_each_pair's_order": {"agree": 3, "disagree": 0}, "mean_difference": -6.7, "mean_absolute_difference_as_percent_of_the_mean_size": 6.5, "mean_absolute_difference_in_changes_between_members_as_percent_of_their_mean_size": 5.2}, "LDA against r²SCAN+rVV10": {"on_each_member's_sign": {"agree": 3, "disagree": 0}, "on_each_pair's_order": {"agree": 3, "disagree": 0}, "mean_difference": 0.1, "mean_absolute_difference_as_percent_of_the_mean_size": 0.6, "mean_absolute_difference_in_changes_between_members_as_percent_of_their_mean_size": 2.3}, "HSE06 against r²SCAN+rVV10": {"on_each_member's_sign": {"agree": 3, "disagree": 0}, "on_each_pair's_order": {"agree": 3, "disagree": 0}, "mean_difference": -7.83, "mean_absolute_difference_as_percent_of_the_mean_size": 7.7, "mean_absolute_difference_in_changes_between_members_as_percent_of_their_mean_size": 8.0}}}, {"quantity": "the polarisation that reverses by the layered hexagonal structure, in μC/cm²", "methods_and_checks": ["DFT, from structures that the learned potential PET-MAD proposed. Each semilocal functional has its own relaxations, and any other method is a single point on those of r²SCAN+rVV10. A film is a bulk cell, strained from its own composition's stress-free wurtzite phase. The nearest checks against measurements follow, for r²SCAN+rVV10. The polarisation, against the remanent one of AlScN, AlBN, AlYN, AlGdN, GaScN and ZnMgO films: 7% off on 15 values (mark 10%); the changes are 37% off; 6 of 6 go the right way. This met our marks."], "members": [{"member": "n = 0 (Ga48N48)", "r²SCAN+rVV10": 142.6, "r²SCAN": 142.0, "PBEsol": 141.9, "LDA": 145.2}, {"member": "n = 4 (Ga44La4N48)", "r²SCAN+rVV10": 135.1, "r²SCAN": 134.2, "PBEsol": 134.6, "LDA": 137.6}, {"member": "n = 8 (Ga40La8N48)", "r²SCAN+rVV10": 129.0, "r²SCAN": 128.0, "PBEsol": 128.6, "LDA": 131.4}, {"member": "n = 16 (Ga32La16N48)", "note": "No value, as the reversed state had 1 of its 24 columns turn back."}], "agreement": {"margin": 0.3, "all methods": {"on_each_member's_sign": {"agree": 3, "disagree": 0}, "on_each_pair's_order": {"agree": 3, "disagree": 0}}, "r²SCAN against r²SCAN+rVV10": {"on_each_member's_sign": {"agree": 3, "disagree": 0}, "on_each_pair's_order": {"agree": 3, "disagree": 0}, "mean_difference": -0.833, "mean_absolute_difference_as_percent_of_the_mean_size": 0.6, "mean_absolute_difference_in_changes_between_members_as_percent_of_their_mean_size": 2.9}, "PBEsol against r²SCAN+rVV10": {"on_each_member's_sign": {"agree": 3, "disagree": 0}, "on_each_pair's_order": {"agree": 3, "disagree": 0}, "mean_difference": -0.533, "mean_absolute_difference_as_percent_of_the_mean_size": 0.4, "mean_absolute_difference_in_changes_between_members_as_percent_of_their_mean_size": 2.2}, "LDA against r²SCAN+rVV10": {"on_each_member's_sign": {"agree": 3, "disagree": 0}, "on_each_pair's_order": {"agree": 3, "disagree": 0}, "mean_difference": 2.5, "mean_absolute_difference_as_percent_of_the_mean_size": 1.8, "mean_absolute_difference_in_changes_between_members_as_percent_of_their_mean_size": 1.5}}}]}